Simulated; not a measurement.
{"formula": "Zr3Zn4In2", "space_group": "C2/m", "property": "electric field gradients and quadrupole couplings", "method": {"name": "r²SCAN", "program": "dft", "known_error": "In our tests on 74 crystals, 83 quadrupole couplings of various elements lay typically 10% from the measured ones, and within 25% four times in five, though small ones can be far off."}, "notes": ["The gradients are for atoms at rest. Vzz is the tensor's principal value of largest size. A coupling is the size of eQVzz/h, for the isotope's tabulated quadrupole moment Q (Stone, IAEA, INDC(NDS)-0833, 2021). A site's number counts its element's sites in the structure's order.", "Spin–orbit coupling is left out, which can move the gradients at and beside In. In our tests it moved some heavy elements' by next to nothing, and Bi's in Bi₂Se₃ by over half."], "caution": "Some of these results are doubtful; see the notes after them.", "structure": {"cell": {"a": 10.138, "b": 4.45, "c": 8.373, "beta": 117.25}, "sites": [["Zr", "2a", 0, 0, 0], ["Zr", "4i", 0.3372, 0, 0.3275], ["Zn", "4i", 0.0502, 0, 0.392], ["Zn", "4i", 0.268, 0, 0.9469], ["In", "4i", 0.3824, 0, 0.7196]], "relaxed_in": "r²SCAN", "starting_structure": "a calculated one from the Alexandria database"}, "values": {"sites": {"Zr1": {"Vzz_1e21_V_per_m2": -12.0, "asymmetry": 0.12, "isotope": "91Zr", "quadrupole_coupling_size_MHz": 51.3, "highest_NQR_line_MHz": 15.3}, "Zr2": {"Vzz_1e21_V_per_m2": -12.4, "asymmetry": 0.09, "isotope": "91Zr", "quadrupole_coupling_size_MHz": 52.7, "highest_NQR_line_MHz": 15.8}, "Zn1": {"Vzz_1e21_V_per_m2": 3.07, "asymmetry": 0.29, "isotope": "67Zn", "quadrupole_coupling_size_MHz": 9.05, "highest_NQR_line_MHz": 2.67}, "Zn2": {"Vzz_1e21_V_per_m2": 3.86, "asymmetry": 0.55, "isotope": "67Zn", "quadrupole_coupling_size_MHz": 11.4, "highest_NQR_line_MHz": 3.24}, "In": {"Vzz_1e21_V_per_m2": 8.4, "asymmetry": 0.07, "Vzz_axis": "at 89° to its shortest bond (to Zn)", "isotope": "115In", "quadrupole_coupling_size_MHz": 157, "highest_NQR_line_MHz": 26.1}}}, "ground_state": {"method": "r²SCAN", "program": "dft", "energy_above_hull_meV_per_atom": 29, "magnetic_order": "none"}, "notes_on_the_results": {"notes": ["By Löwdin's projections, In's p orbital along the axis of Vzz holds 1.01 electrons, and the two across it 1.06 each on average. These counts move charge from anions to cations, so they compare only between sites with like neighbours, and to about 0.03 electron. In our tests an imbalance of under 0.2 electron followed the gradient poorly.", "At Zr1, Zr2, Zn1 and Zn2, a coarser mesh of k-points may change the gradient by up to a quarter, or by 0.04 × 10²¹ V/m² where it is small."]}, "run_times": {"this_property": ["r²SCAN single point with electric field gradients, 2 runs (9 atoms): 21 s (1,176 k-points) and 38 s (2,592 k-points) on 16 vCPUs (AMD EPYC).", "r²SCAN single point (9 atoms, 576 k-points): 15 s on 16 vCPUs (AMD EPYC).", "Together these used 20 vCPU-minutes."]}}